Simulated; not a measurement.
{"material": "amorphous B₀.₆Ta₀.₄O₁.₉ on monolayer MoSe₂", "family": "amorphous insulators on monolayer channels", "design": {"channel": "MoSe2", "host": "B", "guest": "Ta", "share": 0.4, "nitrogen": 0}, "what": "one periodic stack of amorphous B₀.₆Ta₀.₄O₁.₉ and monolayer MoSe₂, with two interfaces", "formula": "Mo12Ta18B28H8O91Se24", "method": "A stack is periodic, with one perfect trigonal prismatic sheet of 12 formula units between the two faces of a film of the insulator. The film was melted and quenched alone by the learned potential PET-MAD, with every mass set to 25 u, and four hydrogens on each face, which extra anions balance (two H₂O in an oxide). Restraints kept it within 21 Å, the anions apart, and each hydrogen on an anion near its face. That potential, with D3's dispersion, laid the sheet on the film and set the stack's height. Then r²SCAN+rVV10 relaxed its atoms for up to about eight steps at Γ, and r²SCAN at one other k-point lined up the sheet and the film's middle by the potentials at their atoms. The insulator's edges are medians over 6 cells of the glass alone, which PET-MAD quenched and r²SCAN relaxed. They are from PBE0 with 1/ε∞ of exact exchange, in one snapshot of PET-MAD's zero-point and 300 K vibrations. The sheet is cut from the 2H crystal, as r²SCAN+rVV10 relaxes that. Its edges are the free sheet's in HSE06, each moved as spin–orbit coupling moves r²SCAN's. The code is our DFT code, but for the crystal, the spin–orbit shifts and the glass's ε∞, which are VASP's.", "check_against_measurements": {"summary": "This method failed its check, against 20 barriers for holes by photoemission on MoS₂ and WS₂ of one or more layers. A change of insulator was 1.31 eV off (root mean square), where 0.5 was allowed and predicting no change gives 1.28. The values were 1.0 eV off, and the worst, one each of TiO₂ and ZnO, 2.5 eV. Three changes of channel on silica were 0.95 eV off, against 0.57. Six conduction edges by internal photoemission were from 0.4 eV too low to 1.4 eV too high. These figures are from before hydrogen was tethered to the anions in the melt. The channel's gap, which the barrier for electrons subtracts, is unchecked, as are the density, the permittivity and the bonds.", "properties": {}}, "caveats": ["The barriers rest on the dipoles of the film's faces, which the potential and the assumed amount of hydrogen set, and the standard errors leave that out. The potential feels no long-range field, and nothing keeps a film unpolarised. So a stack's barriers are for the film's middle, between faces whose own can differ by 2 eV. An insulator that is grown on a sheet may meet it quite differently, and its screening of the sheet's gap isn't included.", "A stack has a gap if r²SCAN gives it over 0.3 eV at its one k-point. The others are averaged in, and the mean is unsound if they are the majority.", "By our own rule, a cell is partly crystallised if its cations' strongest Bragg peak is over half a perfect crystal's. Glassy ones have 0.15 to 0.4 of it, and some lie between.", "The hybrid's gaps of these glasses can miss those of real films by about 2 eV either way. Silica's is 9.9 eV against a measured 8.9 (Afanas'ev and Stesmans, 2000).", "The quick quench leaves defects in some films, such as molecules of water, or silicon with under four anions."], "this_stack": {"electron_barrier_ev": 0.982, "hole_barrier_ev": 3.991, "r2scan_gap_at_one_k_point_ev": 1.714}, "mean_of_all_stacks": {"electron_barrier_ev": 1.151, "hole_barrier_ev": 3.82, "percent_with_a_gap": 100.0}, "partly_crystallised": false, "strongest_bragg_peak_of_the_cations": 0.202, "closest_pair_across_without_hydrogen": {"atoms": "Se–O", "angstrom": 3.31}, "hydrogens_on_no_anion": 0, "quench_ps": 15.3, "structure_from_learned_potential": {"lattice_angstrom": [[11.46, 0.0, 0.0], [-5.73, 9.924, 0.0], [0.0, 0.0, 27.557]], "sites_fractional": [["Mo", 0.1633, 0.6666, 0.0593], ["Se", 0.8297, 0.3329, 0.9993], ["Se", 0.8308, 0.3332, 0.1196], ["Mo", 0.3299, 0.9997, 0.0596], ["Se", 0.9965, 0.6662, 0.9992], ["Se", 0.9969, 0.6671, 0.1191], ["Mo", 0.1626, 0.1656, 0.0592], ["Se", 0.8294, 0.8321, 0.9986], ["Se", 0.8304, 0.8341, 0.1191], ["Mo", 0.3291, 0.4995, 0.0604], ["Se", 0.9966, 0.1661, 0.9987], ["Se", 0.9951, 0.1649, 0.1182], ["Mo", 0.497, 0.8336, 0.0594], ["Se", 0.1641, 0.5001, 0.9995], ["Se", 0.1616, 0.4994, 0.1196], ["Mo", 0.4967, 0.3338, 0.0604], ["Se", 0.1636, 0.9996, 0.9991], ["Se", 0.1625, 0.9993, 0.1193], ["Mo", 0.664, 0.6668, 0.0595], ["Se", 0.3299, 0.3341, 0.0005], ["Se", 0.3283, 0.3321, 0.1202], ["Mo", 0.8293, 0.9988, 0.0586], ["Se", 0.4954, 0.665, 0.0002], ["Se", 0.497, 0.667, 0.1197], ["Mo", 0.6642, 0.1664, 0.0598], ["Se", 0.3302, 0.8337, 0.9993], ["Se", 0.33, 0.8332, 0.1195], ["Mo", 0.8306, 0.4997, 0.0596], ["Se", 0.4977, 0.1683, 0.0009], ["Se", 0.4968, 0.1661, 0.12], ["Mo", 0.9961, 0.833, 0.059], ["Se", 0.6633, 0.4992, 0.9999], ["Se", 0.6644, 0.5007, 0.1199], ["Mo", 0.9962, 0.3327, 0.0591], ["Se", 0.6625, 0.9998, 0.999], ["Se", 0.6643, 0.9995, 0.1194], ["O", 0.4689, 0.9728, 0.3202], ["O", 0.2484, 0.0374, 0.7264], ["B", 0.0891, 0.2152, 0.5662], ["O", 0.904, 0.085, 0.8167], ["Ta", 0.8282, 0.7092, 0.7903], ["O", 0.1093, 0.1071, 0.2634], ["O", 0.091, 0.3158, 0.7787], ["O", 0.8408, 0.9047, 0.6797], ["O", 0.7627, 0.8494, 0.3859], ["O", 0.0866, 0.4151, 0.5085], ["O", 0.7535, 0.8204, 0.7699], ["Ta", 0.7789, 0.6935, 0.6578], ["O", 0.141, 0.6423, 0.4981], ["O", 0.4237, 0.5848, 0.8242], ["B", 0.3709, 0.8434, 0.3294], ["O", 0.3187, 0.5496, 0.5301], ["O", 0.9551, 0.1052, 0.3448], ["Ta", 0.4087, 0.1335, 0.5778], ["O", 0.1787, 0.0264, 0.3302], ["B", 0.8892, 0.5181, 0.3092], ["O", 0.7903, 0.7336, 0.8627], ["O", 0.1404, 0.8285, 0.4627], ["O", 0.1075, 0.0764, 0.8044], ["O", 0.2349, 0.5685, 0.7722], ["O", 0.5976, 0.9206, 0.6612], ["O", 0.0124, 0.427, 0.6407], ["O", 0.3102, 0.644, 0.6799], ["O", 0.358, 0.212, 0.8984], ["O", 0.7484, 0.1765, 0.261], ["Ta", 0.7677, 0.4768, 0.4696], ["B", 0.8891, 0.3753, 0.6612], ["O", 0.6181, 0.0756, 0.4678], ["O", 0.729, 0.0505, 0.7351], ["O", 0.0382, 0.0825, 0.5556], ["B", 0.581, 0.1623, 0.4845], ["O", 0.9735, 0.7674, 0.6576], ["O", 0.378, 0.1445, 0.8016], ["B", 0.1257, 0.7205, 0.3257], ["O", 0.055, 0.0054, 0.4242], ["O", 0.4879, 0.6717, 0.2501], ["O", 0.8734, 0.5608, 0.8036], ["O", 0.6243, 0.6972, 0.684], ["O", 0.9233, 0.4614, 0.4794], ["O", 0.7298, 0.7987, 0.4813], ["B", 0.4247, 0.5979, 0.5621], ["B", 0.5433, 0.3847, 0.6367], ["O", 0.8758, 0.9833, 0.2412], ["O", 0.1986, 0.3122, 0.5413], ["O", 0.7475, 0.7507, 0.2625], ["O", 0.5403, 0.1108, 0.6162], ["O", 0.796, 0.5611, 0.3179], ["B", 0.199, 0.746, 0.4661], ["Ta", 0.6377, 0.6975, 0.424], ["O", 0.2696, 0.8448, 0.7863], ["Ta", 0.2743, 0.4201, 0.7928], ["O", 0.2806, 0.4547, 0.2259], ["Ta", 0.5726, 0.6126, 0.8588], ["O", 0.3101, 0.7722, 0.4406], ["Ta", 0.2054, 0.9698, 0.7982], ["O", 0.0405, 0.8952, 0.5259], ["O", 0.621, 0.0197, 0.3861], ["O", 0.5078, 0.1065, 0.7158], ["B", 0.2045, 0.4289, 0.5268], ["O", 0.9699, 0.8827, 0.2922], ["O", 0.6587, 0.5073, 0.6389], ["O", 0.6528, 0.196, 0.3337], ["O", 0.6392, 0.5565, 0.4623], ["O", 0.4456, 0.063, 0.8936], ["O", 0.7968, 0.2402, 0.6602], ["B", 0.3673, 0.3279, 0.8817], ["Ta", 0.2996, 0.7302, 0.7398], ["O", 0.0279, 0.2495, 0.6016], ["O", 0.0025, 0.2195, 0.2288], ["B", 0.391, 0.7468, 0.4108], ["B", 0.3844, 0.5581, 0.2376], ["O", 0.8509, 0.3132, 0.7655], ["B", 0.5796, 0.0624, 0.3465], ["O", 0.6134, 0.3404, 0.7603], ["B", 0.0251, 0.8041, 0.4917], ["B", 0.749, 0.254, 0.2982], ["Ta", 0.6552, 0.8524, 0.7188], ["O", 0.2496, 0.097, 0.543], ["O", 0.4747, 0.3124, 0.6764], ["O", 0.4806, 0.4497, 0.8953], ["O", 0.8482, 0.3874, 0.3006], ["Ta", 0.1759, 0.9534, 0.3924], ["Ta", 0.7219, 0.6698, 0.5297], ["O", 0.0161, 0.8295, 0.7869], ["Ta", 0.7976, 0.4443, 0.7519], ["Ta", 0.1531, 0.9115, 0.6702], ["O", 0.7886, 0.5111, 0.401], ["Ta", 0.6217, 0.0906, 0.6717], ["O", 0.2225, 0.4451, 0.6297], ["O", 0.8186, 0.1006, 0.4356], ["O", 0.6406, 0.5623, 0.8072], ["B", 0.8644, 0.8732, 0.2651], ["O", 0.5965, 0.773, 0.8916], ["O", 0.4733, 0.6986, 0.4281], ["Ta", 0.4302, 0.2206, 0.7389], ["O", 0.3447, 0.0441, 0.4087], ["O", 0.3551, 0.3491, 0.7543], ["B", 0.0032, 0.0556, 0.8323], ["O", 0.9761, 0.1339, 0.7064], ["O", 0.3914, 0.7651, 0.3625], ["O", 0.0755, 0.0294, 0.6631], ["O", 0.6409, 0.2926, 0.4684], ["B", 0.3141, 0.5793, 0.6403], ["O", 0.6494, 0.5949, 0.3697], ["O", 0.7331, 0.5095, 0.5359], ["B", 0.051, 0.5071, 0.4952], ["O", 0.1087, 0.7709, 0.3684], ["Ta", 0.9064, 0.0222, 0.4001], ["B", 0.3429, 0.0884, 0.8851], ["O", 0.4878, 0.1192, 0.5211], ["O", 0.7922, 0.7469, 0.5907], ["O", 0.8635, 0.4615, 0.6866], ["O", 0.4887, 0.3182, 0.5925], ["B", 0.1127, 0.0268, 0.5404], ["O", 0.488, 0.8063, 0.7493], ["O", 0.4178, 0.6407, 0.6075], ["O", 0.9016, 0.6976, 0.4845], ["B", 0.0876, 0.007, 0.2954], ["B", 0.9639, 0.0226, 0.6817], ["O", 0.2232, 0.9813, 0.8687], ["O", 0.0238, 0.6085, 0.3044], ["O", 0.7948, 0.6215, 0.7263], ["O", 0.2007, 0.7892, 0.6976], ["O", 0.2718, 0.3321, 0.8529], ["B", 0.6888, 0.0717, 0.4288], ["O", 0.5442, 0.6133, 0.547], ["O", 0.9817, 0.9992, 0.8783], ["B", 0.7421, 0.5537, 0.3631], ["O", 0.2754, 0.9843, 0.6194], ["B", 0.0866, 0.3718, 0.6247], ["B", 0.9965, 0.1046, 0.2451], ["O", 0.2517, 0.7848, 0.3042], ["Ta", 0.9095, 0.1816, 0.7609], ["H", 0.5841, 0.6961, 0.2532], ["H", 0.0922, 0.2981, 0.2317], ["H", 0.8338, 0.2128, 0.2441], ["H", 0.7566, 0.6835, 0.2814], ["H", 0.5259, 0.1425, 0.9042], ["H", 0.0587, 0.9891, 0.8863], ["H", 0.5335, 0.805, 0.8887], ["H", 0.8386, 0.824, 0.877]]}, "structure_after_r2scan": {"lattice_angstrom": [[11.46, 0.0, 0.0], [-5.73, 9.924, 0.0], [0.0, 0.0, 27.557]], "sites_fractional": [["Mo", 0.1999, 0.6563, 0.0752], ["Se", 0.8662, 0.3228, 0.0149], ["Se", 0.8674, 0.3228, 0.1355], ["Mo", 0.3659, 0.9891, 0.0755], ["Se", 0.0327, 0.6558, 0.015], ["Se", 0.033, 0.6561, 0.1356], ["Mo", 0.1999, 0.1561, 0.0751], ["Se", 0.8658, 0.8221, 0.0148], ["Se", 0.8668, 0.8236, 0.1356], ["Mo", 0.3659, 0.4893, 0.0758], ["Se", 0.0333, 0.156, 0.0145], ["Se", 0.0328, 0.1557, 0.1347], ["Mo", 0.533, 0.8233, 0.0756], ["Se", 0.2006, 0.49, 0.0148], ["Se", 0.1988, 0.4893, 0.1355], ["Mo", 0.5327, 0.3235, 0.0758], ["Se", 0.1994, 0.9892, 0.015], ["Se", 0.1991, 0.9893, 0.1357], ["Mo", 0.7, 0.6563, 0.0756], ["Se", 0.3664, 0.3235, 0.0154], ["Se", 0.3654, 0.3226, 0.1362], ["Mo", 0.866, 0.9891, 0.0749], ["Se", 0.5325, 0.6558, 0.0156], ["Se", 0.5331, 0.6564, 0.136], ["Mo", 0.7003, 0.1561, 0.0755], ["Se", 0.3667, 0.8231, 0.015], ["Se", 0.366, 0.8226, 0.1359], ["Mo", 0.8661, 0.4892, 0.0754], ["Se", 0.5334, 0.1572, 0.0158], ["Se", 0.5331, 0.1561, 0.1358], ["Mo", 0.0327, 0.8227, 0.0752], ["Se", 0.6992, 0.4895, 0.0152], ["Se", 0.7001, 0.4897, 0.136], ["Mo", 0.0334, 0.3231, 0.0749], ["Se", 0.6991, 0.9893, 0.0149], ["Se", 0.7005, 0.9897, 0.1359], ["O", 0.5035, 0.059, 0.3214], ["O", 0.2192, 0.0097, 0.7186], ["B", 0.0627, 0.1938, 0.5609], ["O", 0.8751, 0.0597, 0.8071], ["Ta", 0.7982, 0.6779, 0.7839], ["O", 0.1667, 0.1952, 0.2819], ["O", 0.0637, 0.29, 0.7679], ["O", 0.8114, 0.8753, 0.6731], ["O", 0.7664, 0.878, 0.381], ["O", 0.0462, 0.3971, 0.5074], ["O", 0.7191, 0.7862, 0.7628], ["Ta", 0.7484, 0.6671, 0.6507], ["O", 0.111, 0.5999, 0.4666], ["O", 0.4007, 0.554, 0.8156], ["B", 0.4136, 0.9279, 0.3322], ["O", 0.2844, 0.5291, 0.5222], ["O", 0.9824, 0.1412, 0.3594], ["Ta", 0.3822, 0.1108, 0.5694], ["O", 0.2165, 0.091, 0.3466], ["B", 0.9363, 0.5882, 0.3019], ["O", 0.7612, 0.7052, 0.8552], ["O", 0.1268, 0.8152, 0.463], ["O", 0.0784, 0.0505, 0.7961], ["O", 0.2086, 0.5431, 0.7653], ["O", 0.5649, 0.8896, 0.6538], ["O", 0.9949, 0.3928, 0.6471], ["O", 0.2907, 0.6236, 0.6726], ["O", 0.2949, 0.1744, 0.8957], ["O", 0.8068, 0.2379, 0.2613], ["Ta", 0.7366, 0.4667, 0.4584], ["B", 0.8614, 0.3416, 0.6564], ["O", 0.5968, 0.0771, 0.4556], ["O", 0.7009, 0.0222, 0.7263], ["O", 0.0128, 0.0608, 0.5502], ["B", 0.5458, 0.1549, 0.4709], ["O", 0.9429, 0.7391, 0.6504], ["O", 0.3492, 0.1146, 0.7944], ["B", 0.1628, 0.7877, 0.3237], ["O", 0.0502, 0.0104, 0.4345], ["O", 0.5416, 0.7738, 0.2646], ["O", 0.8499, 0.5337, 0.793], ["O", 0.5927, 0.6696, 0.6764], ["O", 0.8798, 0.4328, 0.4728], ["O", 0.7319, 0.8048, 0.4725], ["B", 0.3968, 0.5858, 0.5514], ["B", 0.5123, 0.3589, 0.6297], ["O", 0.9424, 0.077, 0.2495], ["O", 0.1629, 0.2915, 0.533], ["O", 0.8039, 0.842, 0.2646], ["O", 0.5094, 0.0827, 0.6077], ["O", 0.8427, 0.6267, 0.3146], ["B", 0.1799, 0.7294, 0.4534], ["Ta", 0.6375, 0.7155, 0.4135], ["O", 0.237, 0.8162, 0.7785], ["Ta", 0.2465, 0.3922, 0.7852], ["O", 0.336, 0.5457, 0.2509], ["Ta", 0.5417, 0.5748, 0.8536], ["O", 0.3034, 0.7813, 0.433], ["Ta", 0.1756, 0.9431, 0.7918], ["O", 0.0106, 0.8676, 0.5242], ["O", 0.6908, 0.1224, 0.376], ["O", 0.4801, 0.0777, 0.7075], ["B", 0.1678, 0.4098, 0.5211], ["O", 0.0222, 0.9608, 0.299], ["O", 0.6272, 0.4814, 0.6311], ["O", 0.6908, 0.2804, 0.322], ["O", 0.6255, 0.5644, 0.4495], ["O", 0.3841, 0.0275, 0.9068], ["O", 0.7689, 0.2081, 0.6504], ["B", 0.3215, 0.2936, 0.8762], ["Ta", 0.272, 0.7041, 0.733], ["O", 0.0079, 0.2258, 0.5992], ["O", 0.0746, 0.3122, 0.2401], ["B", 0.4039, 0.7833, 0.4056], ["B", 0.4392, 0.6543, 0.2565], ["O", 0.8228, 0.2868, 0.7544], ["B", 0.626, 0.1514, 0.3401], ["O", 0.5832, 0.3095, 0.7532], ["B", 0.0045, 0.7831, 0.4883], ["B", 0.7986, 0.3272, 0.2911], ["Ta", 0.6255, 0.8248, 0.7125], ["O", 0.2219, 0.073, 0.5344], ["O", 0.446, 0.2857, 0.6696], ["O", 0.441, 0.4106, 0.888], ["O", 0.8989, 0.4603, 0.29], ["Ta", 0.1878, 0.9844, 0.4026], ["Ta", 0.6973, 0.6626, 0.5203], ["O", 0.985, 0.803, 0.7798], ["Ta", 0.7664, 0.4158, 0.7424], ["Ta", 0.1252, 0.8842, 0.6621], ["O", 0.7789, 0.5169, 0.3912], ["Ta", 0.5924, 0.0607, 0.6628], ["O", 0.2047, 0.4235, 0.6235], ["O", 0.8133, 0.1091, 0.443], ["O", 0.6167, 0.5267, 0.8028], ["B", 0.9228, 0.961, 0.2707], ["O", 0.5671, 0.7276, 0.891], ["O", 0.4719, 0.7154, 0.4181], ["Ta", 0.4009, 0.1898, 0.7315], ["O", 0.3523, 0.0625, 0.4246], ["O", 0.3275, 0.3188, 0.7481], ["B", 0.9736, 0.0305, 0.8239], ["O", 0.9476, 0.1067, 0.697], ["O", 0.4472, 0.8588, 0.3648], ["O", 0.0461, 0.0006, 0.6548], ["O", 0.6006, 0.2858, 0.4539], ["B", 0.2943, 0.5593, 0.6328], ["O", 0.6666, 0.6277, 0.3585], ["O", 0.6916, 0.4944, 0.5241], ["B", 0.0117, 0.4779, 0.4824], ["O", 0.1281, 0.8183, 0.3675], ["Ta", 0.9077, 0.0365, 0.4086], ["B", 0.2904, 0.0534, 0.8877], ["O", 0.4689, 0.1158, 0.5123], ["O", 0.7583, 0.7231, 0.5835], ["O", 0.8242, 0.4275, 0.676], ["O", 0.4548, 0.2929, 0.5858], ["B", 0.0851, 0.0027, 0.5351], ["O", 0.4599, 0.7812, 0.7436], ["O", 0.3929, 0.622, 0.5981], ["O", 0.883, 0.6776, 0.478], ["B", 0.1352, 0.0845, 0.3094], ["B", 0.9347, 0.9938, 0.6737], ["O", 0.1871, 0.9505, 0.8614], ["O", 0.0705, 0.6819, 0.2969], ["O", 0.7607, 0.5921, 0.7186], ["O", 0.174, 0.763, 0.6891], ["O", 0.2321, 0.3054, 0.8457], ["B", 0.7009, 0.1066, 0.4244], ["O", 0.5187, 0.6178, 0.5318], ["O", 0.9491, 0.9748, 0.8697], ["B", 0.7603, 0.5868, 0.3547], ["O", 0.2459, 0.9592, 0.6111], ["B", 0.0682, 0.3452, 0.6241], ["B", 0.0624, 0.1962, 0.2575], ["O", 0.2935, 0.8629, 0.3077], ["Ta", 0.8831, 0.1564, 0.7515], ["H", 0.637, 0.7977, 0.2618], ["H", 0.1624, 0.3926, 0.2461], ["H", 0.8936, 0.2739, 0.2453], ["H", 0.8076, 0.7697, 0.2818], ["H", 0.4525, 0.1018, 0.9253], ["H", 0.024, 0.9633, 0.8795], ["H", 0.4973, 0.7472, 0.8997], ["H", 0.805, 0.7951, 0.8698]]}, "definitions": "The barrier for holes is the channel's valence edge less the insulator's, and that for electrons is the insulator's conduction edge less the channel's. By our own rule, the glass's valence edge passes over one filled level for every 20 anions, which in oxides usually puts it 0.2 to 0.7 eV under the highest, and with nitrogen can put it further. Its conduction edge passes over up to as many empty levels that are spread over fewer than ten atoms.", "run_times": ["r²SCAN and HSE06 on the channel in our DFT code, 2 runs (3 to 12 atoms): 10 to 58 s each on 16 vCPUs (AMD EPYC).", "melt, quench and vibrations of the glass with PET-MAD, 6 runs (116 atoms): 1,143 to 2,749 s each on 4 vCPUs (AMD EPYC, Intel Xeon).", "r²SCAN relaxation of the glass in our DFT code, 6 runs (116 atoms): 215 to 746 s each on 16 vCPUs (AMD EPYC, Intel Xeon).", "levels of the glass in our DFT code, once with HSE06 and twice with dielectric-dependent PBE0, 6 runs (116 atoms): 225 to 488 s each on 16 vCPUs (AMD EPYC, Intel Xeon).", "melt and quench of the film with PET-MAD, 16 runs (145 atoms): 2,550 to 3,404 s each on 4 vCPUs (AMD EPYC).", "relaxation of the sheet on the film with PET-MAD and D3, 16 runs (181 atoms): 403 to 692 s each on 4 vCPUs (AMD EPYC).", "r²SCAN+rVV10 relaxation of the stack in our DFT code, 16 runs (181 atoms): 81 to 337 s each on 16 vCPUs (AMD EPYC, Intel Xeon)."]}